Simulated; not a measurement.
{"formula": "PbBi2NiO6", "space_group": "R3", "property": "effective masses", "method": {"name": "r²SCAN+U without spin–orbit coupling or phonons, as the bare bands' conductivity masses, averaged over each edge's carriers at 300 K", "program": "The DFT code and BoltzTraP2 26.3.1"}, "notes": ["A carrier's mass is the harmonic mean over directions.", "The distance to the next band is the least at one k-point, among the states within 0.1 eV of the edge.", "The masses are averaged over magnetic domains.", "The moments are held in their order, which a real crystal may have lost at 300 K. Another order, even of nearly the same energy, can halve or double a heavy mass.", "These masses can depend strongly on the U, and with the same U two codes differed by a quarter in one of our tests. Real carriers in such a crystal may hop as small polarons, which are left out.", "The remaining notes are on the crystal's structure and ground state.", "In our tests on oxides of divalent Mn or Ni, the gap in r²SCAN with a U was mostly too narrow, by up to 1.8 eV.", "r²SCAN+U can choose the wrong magnetic order, or give one to a crystal that really has none."], "caution": "Some of these results are doubtful; see the notes after them.", "structure": {"cell": {"a": 5.798, "c": 14.349}, "sites": [["Pb", "3a", 0, 0, 0], ["Bi", "3a", 0, 0, 0.2188], ["Bi", "3a", 0, 0, 0.7218], ["Ni", "3a", 0, 0, 0.5041], ["O", "9b", 0.0263, 0.6031, 0.7751], ["O", "9b", 0.0388, 0.4319, 0.2713]], "relaxed_in": "r²SCAN+U (U = 2.4 eV on Ni)", "starting_structure": "a calculated one from the Alexandria database"}, "values": {"electron_mass_mₑ": 2.6, "electron_masses_by_direction_mₑ": {"in the ab plane": 4.5, "along c": 1.4}, "electron_density_of_states_mass_mₑ": 4.4, "effective_density_of_conduction_states_at_300_K_per_cm3": 2.3e+20, "distance_to_the_next_conduction_band_of_its_spin_eV": 0.17, "hole_mass_mₑ": 5.7, "hole_masses_by_direction_mₑ": {"in the ab plane": 4.9, "along c": 8.2}, "hole_density_of_states_mass_mₑ": 9.7, "effective_density_of_valence_states_at_300_K_per_cm3": 7.6e+20, "distance_to_the_next_valence_band_of_its_spin_eV": 0.03}, "ground_state": {"method": "r²SCAN+U", "program": "dft", "energy_above_hull_meV_per_atom": 51, "magnetic_order": "antiferromagnetic"}, "notes_on_the_results": {"notes": ["The magnetic cell is twice as large as the crystal's primitive cell. That folds the bands, so the next band can be the same one, brought from another wavevector."], "on_the_method": {"known_error": "We have no test on magnets or on bands as narrow as its holes', whose masses depend strongly on the functional and the U, and whose real carriers often hop as small polarons."}}, "run_times": {"this_property": ["r²SCAN+U single point with band energies, 6 runs (20 atoms, 162 k-points, spin-polarised): from 18 s (bands at 2 k-points) to 2.9 min (bands at 302 k-points) on 16 vCPUs, summing to 8.4 min.", "BoltzTraP2, band interpolation and Boltzmann transport (20 atoms, 14 bands, 628 irreducible k-points): 9 s on 4 vCPUs (Intel Xeon).", "Together these used 2.3 vCPU-hours."]}}